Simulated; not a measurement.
{"formula": "K2UBr4Cl2", "space_group": "C2/m", "property": "magnetic ordering temperature, exchange couplings and magnons", "method": {"name": "r²SCAN+U (U = 1 eV on uranium) fit to collinear orders' energies, with a classical Monte Carlo", "program": "The DFT code and UppASD 6.0.2", "known_error": "Our tests had too few crystals with such spins to give its error."}, "notes": ["These values belong to the calculated collinear order, which may well not be the real one, and another order would have others.", "The couplings are from the energies of collinear orders, with the relaxed crystal held. 14 runs were made, in cells of up to 36 atoms. The k-meshes have 9 to 18 points.", "The Curie–Weiss temperature is much rougher than an ordering temperature, and can have the wrong sign where couplings compete.", "With the same couplings, quantum spins S would have mean-field and Curie–Weiss temperatures (S + 1)/S times as large as these classical ones.", "With a U the couplings and magnons may still be too strong. Classical spins order too low, which can hide that in the temperature.", "The remaining notes are on the crystal's structure and ground state.", "The ground state's moments on uranium are the spins alone, without the orbital moments that spin–orbit coupling brings. The real moments on uranium, and their order, may be quite different, or they may vanish.", "In our tests on UO₂, CeO₂ and CeF₃, the gap in r²SCAN+U was about 1 to 3 eV too narrow (against the measured gaps in Chen and Kaltsoyannis, J. Phys. Chem. C 126, 11426, 2022; Lukens et al., Chemical Science, 2023; and Itoh et al., Journal of Luminescence, 2009).", "With spin–orbit coupling a gap in r²SCAN+U is usually too narrow, so it needn't be nearer the real one than the gap without.", "r²SCAN+U can choose the wrong magnetic order, or give one to a crystal that really has none."], "caution": "Some of these results are doubtful; see the notes after them.", "values": {"curie_temperature_K": null}, "structure": {"cell": {"a": 12.861, "b": 7.704, "c": 7.764, "beta": 124.96}, "sites": [["K", "4i", 0.2395, 0, 0.7324], ["U", "2a", 0, 0, 0], ["Br", "8j", 0.0504, 0.2518, 0.2983], ["Cl", "4i", 0.2393, 0, 0.1397]], "relaxed_in": "r²SCAN+U (U = 1 eV on uranium)", "starting_structure": "a calculated one from the Alexandria database"}, "ground_state": {"method": "r²SCAN+U", "program": "dft", "energy_above_hull_meV_per_atom": 16, "magnetic_order": "ferromagnetic", "kind_of_order_is_decided_in_this_method": false}, "notes_on_the_results": {"notes": ["Because of the f moments of U, none of the figures below is given as a value.", "They are fitted to E = −Σ J e·e over pairs of unit vectors, so a positive J favours parallel spins. There are 4 couplings, out to 7.8 Å, which take in those of longer bonds. The fit misses the energies by 0.00 meV per spin, where those energies span 0.10 meV per spin. The spins are U 2.0 μB, by the orders' net moments. Spin–orbit coupling is left out, and the functional describes the f moments of U badly, so what follows may be far from the truth. One of the orders lies 0.08 meV per spin below the calculated order.", "The chief couplings in meV, each with the first atom's number of such neighbours: U–U 0.00 (4 at 7.50 Å), −0.04 (2 at 7.70 Å), 0.00 (4 at 7.70 Å), +0.01 (2 at 7.76 Å).", "All of one atom's couplings add up to: U −0.06 meV.", "Cooled in UppASD, the model ends in a spiral or canted state, 0.08 meV per spin below this order. In that state the U–U pairs at 7.50 Å that are parallel in this order have a mean cosine of 0.00, and the U–U pairs at 7.70 Å that are parallel in this order have a mean cosine of −0.33.", "In a classical Monte Carlo (UppASD) the cooled state orders at 0.11 K, against 0.35 K in mean field. That state isn't the collinear order that was calculated. In one direction its order has next to no stiffness, since its layers or chains are hardly coupled or since couplings cancel, and a lone layer or chain of such spins never quite orders. So the Monte Carlo's figure is only an estimate: the temperature at which the order spreads across the finite sample that was simulated, or across one of its layers. Whether and where the real crystal orders would depend on its anisotropy and on quantum fluctuations, which are left out. The Curie–Weiss temperature is −0.25 K for these classical spins.", "The remaining notes are on the crystal's structure and ground state.", "The magnetic order is undecided, since the lowest states are too close to rank with confidence. The spins lie 7.5 Å or more apart and hardly couple, so they would be paramagnetic at all but the lowest temperatures.", "The gap depends on the order: in r²SCAN+U and on the same k-points, another state, with opposed spins and no net moment, has a gap that is 0.06 eV wider."]}, "run_times": {"this_property": ["r²SCAN+U single point, 8 runs (spin-polarised): from 11 s (18 atoms, 18 k-points) to 2.0 min (36 atoms, 12 k-points) on 16 vCPUs, summing to 6.9 min.", "r²SCAN+U single point, 6 runs (18 atoms, 18 k-points, spin-polarised): 74 s to 1.9 min each on 4 vCPUs (Intel Xeon), summing to 9.4 min.", "UppASD, classical Heisenberg Monte Carlo temperature scan with the model's ground state (1 spin and 6 couplings per cell, supercells of some thousands of spins): 24 s on 16 vCPUs (AMD EPYC).", "Together these used 2.6 vCPU-hours."]}}